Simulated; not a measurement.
{"formula": "C17H11BrN2", "space_group": "P-1", "property": "band gap", "method": {"name": "HSE06, without phonons or spin–orbit coupling, but for the values that name the coupling", "program": "dft", "known_error": ""}, "notes": ["HSE06's band edges were sought on its k-mesh, at points where the ground state's bands lie at or near their edges, and where its own levels pointed to a narrower gap. So a place that symmetry doesn't fix is usually taken from those bands, and is only rough.", "Coordinates of k are in the reciprocal axes of the conventional cell."], "values": {"band_gap_eV": 2.35, "gap_type": "indirect", "valence_top_at": "near k = (−0.14, 0.44, 0.26)", "conduction_bottom_at": "zone-boundary point k = (0, 0, 0.5)", "least_direct_gap_eV": 2.43, "least_direct_gap_at": "zone-boundary point k = (0, 0.5, 0.5)", "band_gap_with_spin_orbit_eV": 2.34}, "structure": {"cell": {"a": 8.014, "b": 8.763, "c": 9.49, "alpha": 75.79, "beta": 81.91, "gamma": 76.67}, "sites": [["C", "2i", 0.0599, 0.2659, 0.4458], ["C", "2i", 0.0896, 0.1354, 0.5597], ["C", "2i", 0.1507, 0.2055, 0.9601], ["C", "2i", 0.1754, 0.3239, 0.8322], ["C", "2i", 0.175, 0.2268, 0.0931], ["C", "2i", 0.2203, 0.4623, 0.8405], ["C", "2i", 0.2224, 0.369, 0.1062], ["C", "2i", 0.243, 0.492, 0.9764], ["C", "2i", 0.2471, 0.3945, 0.241], ["C", "2i", 0.2834, 0.6343, 0.9909], ["C", "2i", 0.2937, 0.5344, 0.2539], ["C", "2i", 0.3128, 0.659, 0.1248], ["C", "2i", 0.3202, 0.5594, 0.3907], ["C", "2i", 0.3355, 0.1532, 0.441], ["C", "2i", 0.3609, 0.7998, 0.1406], ["C", "2i", 0.3646, 0.6975, 0.4009], ["C", "2i", 0.387, 0.8182, 0.2742], ["H", "2i", -0.0029, 0.0883, 0.6434], ["H", "2i", 0.0544, 0.6491, 0.589], ["H", "2i", 0.1136, 0.0968, 0.9518], ["H", "2i", 0.1594, 0.3032, 0.7273], ["H", "2i", 0.1569, 0.1356, 0.191], ["H", "2i", 0.2424, 0.552, 0.7427], ["H", "2i", 0.3052, 0.4659, 0.4876], ["H", "2i", 0.3824, 0.7156, 0.5064], ["H", "2i", 0.3798, 0.8921, 0.044], ["H", "2i", 0.4276, 0.9249, 0.2831], ["H", "2i", 0.4708, 0.132, 0.404], ["N", "2i", 0.218, 0.2763, 0.37], ["N", "2i", 0.2617, 0.0661, 0.5558], ["Br", "2i", 0.2901, 0.8041, 0.8221]], "relaxed_in": "r²SCAN+rVV10", "starting_structure": "a measured one from the Crystallography Open Database"}, "ground_state": {"method": "r²SCAN+rVV10", "program": "dft", "energy_above_hull_meV_per_atom": 252, "band_gap_eV": 1.78, "magnetic_order": "none"}, "notes_on_the_results": {"notes": ["The gap with spin–orbit coupling is HSE06's, less the 0.01 eV that the coupling takes from the gap in r²SCAN on this structure."]}, "run_times": {"this_property": ["HSE06 single point with band energies (62 atoms, 18 k-points, bands at 7 k-points): 47 s on 32 vCPUs (Intel Xeon).", "r²SCAN single point, 2 runs (62 atoms): 11 s (18 k-points) and 36 s (80 k-points) on 16 vCPUs (Intel Xeon).", "r²SCAN single point with band energies, 2 runs (62 atoms, 18 k-points): 17 s (bands at 97 k-points) and 54 s (bands at 52 k-points) on 16 vCPUs.", "r²SCAN+SOC single point with band energies (62 atoms, 18 k-points, with a search for the band edges over many further k-points): 18 s on 16 vCPUs (AMD EPYC).", "Together these used 61 vCPU-minutes.", "Of these, the runs added for a study of the band edges with spin–orbit coupling (methods run: r²SCAN, r²SCAN+SOC) used 36 vCPU-minutes.", "A calculation may also rest on runs that weren't added for it."]}}